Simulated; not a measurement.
{"material": "amorphous Si₈₁K₁₃Ti₆ oxide", "nominal_atomic_percent": {"K": 4.63, "O": 64.35, "Si": 28.88, "Ti": 2.14}, "how_its_cells_were_made": "The learned potential PET-MAD-S 1.6 cooled 6 melts of about 100 atoms (starting temperature 4100 to 4500 K) at 90 to 98 K/ps, with its pressure corrected to DFT's, to 45% of their starting temperature, and then to 300 K in a few ps. VASP, in r²SCAN+rVV10 without spin, then relaxed each glass's atoms and volume at 0 K. Springs kept the hot anions from pairing. So fast a quench leaves more disorder than a real glass has, and the composition may really crystallise or unmix.", "cells": 6, "density": {"method": "The volume that VASP's r²SCAN+rVV10 gave after the learned potential's quench.", "known_error": "It was 4% from the measured density (root mean square) in 45 oxide glasses and dense films.", "caution": "Some of these results are doubtful; see the notes after them.", "g_per_cm3": 2.32, "notes_on_the_results": {"caution": ["In cell 1, 8.6% of the volume lies over 2.2 Å from any atom, where another cell of this glass has 2%. Such holes can put the density, the conductivity and the dielectric constants far under a dense film's."]}}, "thermal_conductivity": {"method": "Calculated by the harmonic theory of Allen and Feldman, in r²SCAN+rVV10 without spin, by our plane-wave PAW DFT code. That relaxed each cell's atoms again at its volume, to 0.003 eV/Å, and found its force constants by perturbation theory, at 500 eV and Γ. They were interpolated to 4×4×4 wavevectors, with the long-ranged forces of the Born charges. A mode's diffusivity sums its couplings to the others by the heat flux, and we gave that sum's delta function a Gaussian's standard deviation of 1.4 to 1.5 meV, which is four spacings of the lower half of the modes. The modes have Bose–Einstein statistics, and the structure is frozen at every temperature. Anharmonicity, the long free paths of sound waves, any electrons' heat and a film's interfaces are left out.", "known_error": "It usually reads low, and it failed its check on films. For about 55 bulk oxide glasses at room temperature, it gave a median 0.8 of the measured value, and 0.65 to 1.1 for eight in ten. About a quarter of those were measured as diffusivities, which we multiplied by our own heat capacities. For 19 oxide and nitride films the median was 0.8 too, but that range was 0.5 to 1.6, and it predicted the changes between one laboratory's films no better than assuming none. In–Zn and In–Ga–Zn oxides read 0.45 to 0.75, and no oxide of Hf or Zr could be checked. Other temperatures are nearly unchecked, and the cold values can be much lower still, as Si₃N₄'s was at 100 K.", "numerical_tests": "In tests on three to fourteen oxide cells each, other k-points, a higher cutoff or HSE06 moved the value at 300 K by under 2%. Twice the atoms moved Al₂O₃'s by 2%, and SiO₂'s by −1 ± 8%. VASP's force constants, with our own sum, agreed within 3% in two cells.", "at_300_k_w_per_m_k": 0.823, "its_standard_error_over_the_cells": 0.02, "by_cell_at_300_k_w_per_m_k": {"1": 0.779, "2": 0.769, "3": 0.813, "4": 0.861, "5": 0.908, "6": 0.806}, "thermal_diffusivity_at_300_k_mm2_per_s": 0.49, "by_temperature_w_per_m_k": {"100 K": 0.423, "150 K": 0.579, "200 K": 0.686, "250 K": 0.764, "300 K": 0.823, "400 K": 0.903, "500 K": 0.955, "600 K": 0.988}}, "minimum_thermal_conductivity": {"method": "Cahill and Pohl's formula, for comparison, with the speeds of sound from Voigt's averages of VASP's r²SCAN+rVV10 elastic constants. For those a learned potential proposed how the ions follow a strain.", "known_error": "For about 75 oxides and nitrides, the value at 300 K was a median 1.0 times the measured one, and 0.7 to 1.6 for eight in ten. Such cells' Young's moduli average about a fifth under the measured ones, so the speeds are probably a tenth low.", "longitudinal_and_transverse_speeds_km_per_s": [5.29, 3.2], "at_300_k_w_per_m_k": 0.94, "at_high_temperature_w_per_m_k": 1.1}, "thermodynamics": {"method": "Our harmonic sums over the same r²SCAN+rVV10 modes of our DFT code, at constant volume.", "known_error": "They weren't checked against measurements. They leave out anharmonicity, expansion, the glass transition and the configurational entropy.", "heat_capacity_j_per_g_k": {"100 K": 0.285, "150 K": 0.427, "200 K": 0.545, "250 K": 0.643, "300 K": 0.725, "400 K": 0.851, "500 K": 0.936, "600 K": 0.994}, "vibrational_entropy_at_300_k_j_per_k_and_mole_of_atoms": 15.9, "zero_point_energy_mev_per_atom": 98.1}, "vibrations": {"method": "Our sums over the same harmonic r²SCAN+rVV10 modes and Allen–Feldman diffusivities of our DFT code, with the cells pooled. A participation ratio is 1 where all atoms share a mode's energy equally.", "known_error": "They weren't checked against measurements. In four cells of various glasses, VASP's wavenumbers agreed within about 5 cm⁻¹ (root mean square). So small a cell describes the lowest band poorly, and overstates a localised mode's participation ratio.", "columns": ["per cent of the modes", "their mean diffusivity in mm²/s", "per cent of the conductivity at 300 K", "their mean participation ratio at Γ", "per cent of the infrared intensity at Γ, by the Born charges of every cell"], "by_wavenumber_per_cm": {"0 to 100": [8.7, 0.707, 20.0, 0.25, 0.4], "100 to 200": [12.6, 0.699, 27.9, 0.41, 0.6], "200 to 300": [11.7, 0.562, 19.4, 0.46, 0.9], "300 to 400": [12.8, 0.431, 14.5, 0.47, 4.1], "400 to 500": [11.3, 0.323, 8.4, 0.43, 10.7], "500 to 600": [5.4, 0.252, 2.7, 0.36, 3.2], "600 to 700": [5.0, 0.309, 2.4, 0.35, 3.1], "700 to 800": [6.5, 0.266, 2.1, 0.29, 4.7], "800 to 900": [4.9, 0.13, 0.7, 0.18, 6.0], "900 to 1000": [4.6, 0.093, 0.3, 0.12, 20.5], "1000 to 1100": [8.3, 0.181, 0.8, 0.21, 33.8], "1100 to 1200": [6.9, 0.27, 0.8, 0.21, 10.8], "1200 to 1300": [1.3, 0.194, 0.1, 0.1, 1.3]}}, "dielectric_response": {"method": "Perturbation theory in r²SCAN+rVV10 by our DFT code, on a shifted 2×2×2 mesh, with the ions' part from the harmonic modes at Γ. One soft mode can dominate that part in a cell, so these are medians over every cell.", "known_error": "These weren't themselves checked against measurements. In 356 oxide cells both constants were a median 2% above those of a method in VASP, whose static constant erred by about 25% against measured oxides. That one was 1.6 to 1.8 times too high for five of nine films with much La or Zr, and only 0.4 to 0.6 of the four highest measured constants, those of Nb₂O₅, SrTa₂O₆, LaLuO₃ and a bismuth borate.", "electronic_dielectric_constant": 2.27, "static_dielectric_constant": 5.22, "mean_born_charges_e": {"K": 1.19, "O": -1.66, "Si": 3.22, "Ti": 3.64}}, "run_times": ["r²SCAN+rVV10 relaxation, perturbation theory with a field and Allen–Feldman sums in our DFT code, 6 runs (99 to 102 atoms): 378 to 624 s each on 16 vCPUs (AMD EPYC)."]}